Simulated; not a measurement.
{"formula": "Nd2O2Te", "space_group": "I4/mmm", "property": "Seebeck coefficient against doping and temperature", "of": {"carriers": "electrons"}, "method": {"name": "Boltzmann equation at a constant relaxation time, on HSE06's bands without spin–orbit coupling, as our own script fitted them to its levels and r²SCAN's", "program": "Our DFT code and BoltzTraP2 26.3.1", "known_error": "In our only tests with gaps over 1 eV in r²SCAN, on three oxides and TiCoSb, whose gaps reach 2.2 eV, it fell short of all 14 measured coefficients, typically by a third. Those tests were with spin–orbit coupling."}, "notes": ["BoltzTraP2 interpolated the bands from 432 k-points that symmetry leaves distinct, and misses further points near the edges by about 1 meV.", "Each mass is that of one parabolic band with as many electrons and the same conductivity or Seebeck coefficient.", "While one sign of carrier conducts, the coefficient depends on how the relaxation time changes with energy, and not on its length. The second set of values has scattering in proportion to the density of states, which in doped crystals missed measurements by more, nearly always falling short, and sometimes had the wrong sign.", "Doping only moves the Fermi level in the static crystal's bands, which is crude at 10²¹ per cm³. Phonon drag and polarons are left out, and whether the crystal can be so doped or so heated isn't calculated.", "The remaining notes are on the crystal's structure and ground state.", "Nd is calculated as trivalent, with its 4f electrons held in the core, so their moment and levels are left out. Its PAW file is pslibrary's, regenerated with an added f projector that was set by agreement with VASP.", "The gap in r²SCAN is typically 20 to 30% too narrow, by our tests.", "With spin–orbit coupling a gap in r²SCAN is usually too narrow, so it needn't be nearer the real one than the gap without.", "The ground state's values with spin–orbit coupling are our DFT code's without it, plus the changes that VASP finds in r²SCAN, since our DFT code can't add it with our PAW files that hold 4f electrons in the core."], "caution": "Some of these results are doubtful; see the notes after them.", "values": {"net_doping_per_cm3": [1e+18, 1e+19, 1e+20, 1e+21], "seebeck_coefficient_microvolt_per_K": {"300 K": [-705, -507, -307, -99], "600 K": [-749, -550, -351, -143], "900 K": [-773, -575, -376, -170]}, "seebeck_coefficient_with_scattering_by_density_of_states_microvolt_per_K": {"300 K": [-730, -531, -332, -119], "600 K": [-773, -575, -375, -162], "900 K": [-793, -595, -395, -185]}, "seebeck_coefficient_by_axis_microvolt_per_K": {"a": {"300 K": [-708, -509, -310, -100], "600 K": [-750, -552, -352, -144], "900 K": [-775, -576, -377, -171]}, "c": {"300 K": [-648, -450, -251, -57], "600 K": [-694, -495, -296, -95], "900 K": [-719, -521, -322, -120]}}, "conductivity_over_relaxation_time_1e18_per_ohm_m_s": {"300 K": [0.0095, 0.095, 0.97, 12], "600 K": [0.011, 0.12, 1.2, 13], "900 K": [0.013, 0.13, 1.3, 14]}, "conductivity_over_relaxation_time_by_axis_1e18_per_ohm_m_s": {"a": {"300 K": [0.014, 0.14, 1.4, 17], "600 K": [0.017, 0.17, 1.7, 19], "900 K": [0.019, 0.19, 1.9, 21]}, "c": {"300 K": [0.0013, 0.013, 0.12, 0.88], "600 K": [0.00097, 0.0097, 0.095, 0.79], "900 K": [0.00084, 0.0084, 0.083, 0.72]}}, "fermi_level_above_the_conduction_band_bottom_eV": {"300 K": [-0.16, -0.1, -0.03, 0.07], "600 K": [-0.34, -0.22, -0.1, 0.06], "900 K": [-0.54, -0.36, -0.18, 0.05]}, "conductivity_mass_in_electron_masses": {"300 K": [3.0, 3.0, 2.9, 2.4], "600 K": [2.5, 2.4, 2.4, 2.1], "900 K": [2.2, 2.2, 2.2, 2.0]}, "seebeck_mass_in_electron_masses": {"300 K": [5.2, 5.1, 5.0, 3.6], "600 K": [3.6, 3.6, 3.5, 2.9], "900 K": [2.9, 2.9, 2.9, 2.5]}, "highest_power_factor_over_relaxation_time_1e10_W_per_m_K2_s": {"300 K": 14, "600 K": 28, "900 K": 41}, "doping_at_that_power_factor_per_cm3": {"300 K": 5e+20, "600 K": 8e+20, "900 K": 1e+21}, "seebeck_coefficient_at_that_power_factor_microvolt_per_K": {"300 K": -163, "600 K": -168, "900 K": -170}, "gap_of_these_bands_eV": 2.26}, "structure": {"cell": {"a": 4.061, "c": 12.943}, "sites": [["Nd", "4e", 0, 0, 0.34], ["O", "4d", 0, 0.5, 0.25], ["Te", "2a", 0, 0, 0]], "relaxed_in": "r²SCAN", "starting_structure": "a measured one from the Crystallography Open Database"}, "ground_state": {"method": "r²SCAN", "program": "our DFT code", "energy_above_hull_meV_per_atom": 0, "magnetic_order_without_4f_moments": "none"}, "notes_on_the_results": {"notes": ["The bands are r²SCAN's, corrected by a fit to HSE06's own levels at 60 k-points. Near the edges the fit misses a point that is left out of it by about 1 meV, on average.", "The bands have a gap of 2.26 eV, against a gap of 1.97 eV in r²SCAN. The 4f electrons of Nd are held in the core. That leaves out their moments, which would scatter the carriers, and their levels, which may lie in the gap and trap them.", "Within 0.3 eV of their bottom, the conduction bands have minima at the zone-boundary point k = (0.5, 0.5, 0) (one valley). Here k is in the reciprocal axes of the conventional cell. Valleys with a barrier of under 15 meV between them count as one.", "These bands leave out spin–orbit coupling, which our DFT code can't give with the PAW files that we made to hold 4f in the core. It would change the coefficient wherever it splits or moves a band's edge. In VASP's r²SCAN, the bands have a gap of 1.88 eV with it, and a gap of 1.98 eV without.", "The values without an axis are for grains of all orientations side by side. It can conduct under 5% as well along c as it does at best, so the coefficient there is of little use.", "The highest power factor is sought among the dopings of 10¹⁷ to 10²¹ per cm³ that give the coefficient the carriers' own sign, and leave the Fermi level within 0.5 eV of the gap. At 900 K it is still rising at one of those limits.", "The remaining notes are on the crystal's structure and ground state.", "The ground state's band edges weren't searched for again with spin–orbit coupling, so its gap with that may be too wide."]}, "run_times": {"this_property": ["Our DFT code, r²SCAN single point with band energies, 6 runs (5 atoms, 100 k-points): from 6 s (bands at 12 k-points) to 16 s (bands at 180 k-points) on 4 vCPUs (Intel Xeon), summing to 60 s.", "Gaussian-process model of a hybrid's correction to the bands, 3 runs: 1 to 2 s each on 4 vCPUs (AMD EPYC), summing to 4 s.", "Our DFT code, HSE06 single point with band energies, 2 runs (5 atoms, 75 k-points, light settings): 1.7 min (bands at 20 k-points) and 2.3 min (bands at 28 k-points) on 16 vCPUs (Intel Xeon).", "BoltzTraP2, band interpolation and Boltzmann transport (5 atoms, 4 bands, 432 irreducible k-points): 5 s on 4 vCPUs (AMD EPYC).", "BoltzTraP2, band interpolation and search for valleys (5 atoms, 4 bands, 432 irreducible k-points): 4 s on 4 vCPUs (AMD EPYC).", "Together these used 69 vCPU-minutes."]}}